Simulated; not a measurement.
{"film": "amorphous In–Ga–Zn oxide (In:Ga:Zn = 4:2:3)", "defect": "one H in an oxygen vacancy", "method": "Plane-wave PAW DFT in VASP 6.6.1, with the potentials In_d, Ga_d_GW, Zn, O and H, at 450 eV, in a periodic amorphous cell of about 72 metal atoms, made self-consistent at the one k-point (¼, ¼, ¼). Each run begins with a rough one in PBEsol, which in a charged cell gives a BRMIX warning, as it starts from neutral atoms. Every run is a single point at a structure that r²SCAN relaxed in our DFT code, in a cell that a learned potential had quenched. A defect's structure is a minimum from a search about one site. It needn't be the lowest there, nor its charge the stable one. The cell has one defect for about 100 O, and a uniform background cancels any charge. Its O are matched to the perfect film's by the least movement, which also names any vacant site, and a distance from the defect is from the nearest of that site and its H. r²SCAN and LAK are meta-GGAs, and HSE06 is a screened hybrid. A quadrupole coupling, as NMR sees it, is C_Q = eQV_zz/h, where V_zz is the largest principal value in size of the electric field gradient at the nucleus, with the atoms at rest and no spin. η is that tensor's asymmetry, from 0 to 1, and near 1 the sign of C_Q means little. Q is 2.85783 for ²H, −25.58 for ¹⁷O, 772 for ¹¹⁵In, 107 for ⁷¹Ga and 122 for ⁶⁷Zn, in mb (Pyykkö, Mol. Phys. 116, 1328, 2018), the last good to 8%. The cores are frozen, so their polarisation is left out. The atoms described are any H, any hydroxyl's O, the nearest metal to any H on metal and, where electrons are trapped, the nearby metal or pair of metals whose spheres gain most s electrons in r²SCAN. Beside an H, those must also match the metals that hold the electrons in our DFT code. If that leaves no O or no metal, the most changed one is added, which is that within 4 Å whose 1s level the defect moves most, up or down. In, Ga and Zn count as bonded to O within 2.65, 2.35 and 2.5 Å, and to H within 2.45, 2.2 and 2.25, and H to O within 1.3. Sites with no such form, which can be most of them, give no value. Two sites that lead to one form count once, and a quantity is over those that have it in all its methods.", "film's_making": "The film is modelled by 6 cubic, periodic and stoichiometric cells of 168 atoms, with no surface and no hydrogen of their own. A learned potential cooled each from a melt, at 10 K/ps from 1,900 to 700 K, at no pressure. 2 more of this film's cells were dropped for beginning to crystallise. r²SCAN relaxed the cells to zero pressure, though a cube keeps a shear stress of about 1 GPa, and aged them: it put a vacancy (neutral, and +2) or a proton at each O, or a hydride beside each metal atom, relaxed, undid that and relaxed again, and kept any form that was over 0.04 eV lower with no O–O or metal–metal bond. A wider search can still find lower ones. A sputtered or ALD film isn't made so, and its structure may differ.", "known_errors": "Against PySCF's r²SCAN with all electrons in 11 small molecules, the gradients at In, Ga and Zn were on average 10 to 12% too small with the usual potentials, and 2 to 4% with semicore ones, which free the next s and p shells. With either they were about 4% too small at O, and 3% too large at H. In four cells of amorphous InGaZnO₄, semicore potentials raised In's by 10%, Ga's by 9% and Zn's by 4%. No value here is corrected for that. In five defects' cells with the usual potentials, a cutoff of 600 eV or four k-points moved an element's in r²SCAN by under 1% on average. No larger cell was tried, and no second code has repeated a film.", "lab_check": "Against seven measured couplings of Zn, Ga and O in crystalline oxides and hydroxides, r²SCAN's median miss was 20%, which misses our bar of 15%, LAK's 20% and HSE06's 18%. r²SCAN's were 20 to 26% too small at three Ga, 43% at the one Zn, and up to 17% too large at three O. With semicore potentials, which we tried afterwards, its median miss was 18%. We found none at In or H, or in a film.", "summary_of": "Quadrupole couplings", "density_g/cm³": 6.04, "cells": 6, "the size of ²H's C_Q at an H on metal at charge +1, in MHz": {"values": 18, "how_many_of_those_are_of_a_form_that": {"leaves a lasting rearrangement of the film": 2}, "mean": {"r²SCAN": 0.056, "LAK": 0.058, "HSE06": 0.057}, "standard_deviation": {"r²SCAN": 0.02, "LAK": 0.02, "HSE06": 0.02}, "most": {"LAK": 0.081}, "mean_by_the_atom's_neighbours,_or_for_a_hydroxyl's_H_by_its_O's": {"In2 (5 values)": {"r²SCAN": 0.046, "LAK": 0.048, "HSE06": 0.047}, "InGa (4 values)": {"r²SCAN": 0.07, "LAK": 0.073, "HSE06": 0.072}}}, "the size of ²H's C_Q at an H on metal at charge −1 (with two electrons trapped on metals), in MHz": {"values": 23, "how_many_of_those_are_of_a_form_that": {"is of a sort that in HSE06 is almost never as stable as charge +1, except in Ga-rich films with no In": 23, "lies over another that a wider search found at its site": 14, "is shallow in r²SCAN, and may ionise in a larger cell": 16, "leaves a lasting rearrangement of the film": 2}, "mean": {"r²SCAN": 0.059, "LAK": 0.061, "HSE06": 0.061}, "standard_deviation": {"r²SCAN": 0.017, "LAK": 0.017, "HSE06": 0.017}, "least": {"r²SCAN": 0.026, "LAK": 0.027, "HSE06": 0.027}, "most": {"r²SCAN": 0.088, "LAK": 0.091, "HSE06": 0.091}, "mean_by_the_atom's_neighbours,_or_for_a_hydroxyl's_H_by_its_O's": {"Ga (3 values)": {"r²SCAN": 0.077, "LAK": 0.08, "HSE06": 0.077}, "GaZn (5 values)": {"r²SCAN": 0.064, "LAK": 0.066, "HSE06": 0.065}, "In2 (3 values)": {"r²SCAN": 0.056, "LAK": 0.058, "HSE06": 0.057}, "InZn (3 values)": {"r²SCAN": 0.065, "LAK": 0.067, "HSE06": 0.066}}}, "the size of ¹¹⁵In's C_Q at a metal with a share of the trapped electrons at charge −1 (with two electrons trapped on metals), in MHz": {"values": 27, "how_many_of_those_are_of_a_form_that": {"is of a sort that in HSE06 is almost never as stable as charge +1, except in Ga-rich films with no In": 27, "lies over another that a wider search found at its site": 14, "leaves a lasting rearrangement of the film": 1}, "mean": {"r²SCAN": 247, "LAK": 256, "HSE06": 264}, "standard_deviation": {"r²SCAN": 73, "LAK": 73, "HSE06": 77}, "least": {"r²SCAN": 117, "LAK": 138, "HSE06": 131}, "most": {"r²SCAN": 454, "LAK": 465, "HSE06": 478}, "mean_by_the_atom's_neighbours,_or_for_a_hydroxyl's_H_by_its_O's": {"3 O (9 values)": {"r²SCAN": 271, "LAK": 284, "HSE06": 290}, "3 O and 1 H (3 values)": {"r²SCAN": 285, "LAK": 295, "HSE06": 305}, "4 O (10 values)": {"r²SCAN": 232, "LAK": 242, "HSE06": 249}, "5 O (5 values)": {"r²SCAN": 210, "LAK": 212, "HSE06": 221}}}, "the size of ¹¹⁵In's C_Q at the nearest metal to an H on metal at charge +1, in MHz": {"values": 7, "mean": {"r²SCAN": 192, "LAK": 190, "HSE06": 202}, "standard_deviation": {"r²SCAN": 38, "LAK": 38, "HSE06": 42}, "least": {"r²SCAN": 154, "LAK": 149, "HSE06": 159}, "most": {"r²SCAN": 240, "LAK": 238, "HSE06": 257}, "mean_by_the_atom's_neighbours,_or_for_a_hydroxyl's_H_by_its_O's": {"4 O and 1 H (4 values)": {"r²SCAN": 193, "LAK": 191, "HSE06": 204}, "5 O and 1 H (3 values)": {"r²SCAN": 192, "LAK": 190, "HSE06": 200}}}, "the size of ¹¹⁵In's C_Q at the nearest metal to an H on metal at charge −1 (with two electrons trapped on metals), in MHz": {"values": 6, "how_many_of_those_are_of_a_form_that": {"is shallow in r²SCAN, and may ionise in a larger cell": 5, "leaves a lasting rearrangement of the film": 1, "lies over another that a wider search found at its site": 3, "is of a sort that in HSE06 is almost never as stable as charge +1, except in Ga-rich films with no In": 6}, "mean": {"r²SCAN": 228, "LAK": 225, "HSE06": 236}, "standard_deviation": {"r²SCAN": 69, "LAK": 68, "HSE06": 74}, "least": {"r²SCAN": 153, "LAK": 150, "HSE06": 157}, "most": {"r²SCAN": 320, "LAK": 315, "HSE06": 336}}, "the size of ¹⁷O's C_Q at the most changed O within 4 Å at charge +1, in MHz": {"values": 18, "how_many_of_those_are_of_a_form_that": {"leaves a lasting rearrangement of the film": 2}, "mean": {"r²SCAN": 3.42, "LAK": 3.22, "HSE06": 3.57}, "standard_deviation": {"r²SCAN": 1.51, "LAK": 1.39, "HSE06": 1.57}, "least": {"r²SCAN": 1.69, "LAK": 1.62, "HSE06": 1.75}}, "the size of ¹⁷O's C_Q at the most changed O within 4 Å at charge −1 (with two electrons trapped on metals), in MHz": {"values": 23, "how_many_of_those_are_of_a_form_that": {"is of a sort that in HSE06 is almost never as stable as charge +1, except in Ga-rich films with no In": 23, "lies over another that a wider search found at its site": 14, "is shallow in r²SCAN, and may ionise in a larger cell": 16, "leaves a lasting rearrangement of the film": 2}, "mean": {"r²SCAN": 3.92, "LAK": 3.65, "HSE06": 4.09}, "standard_deviation": {"r²SCAN": 1.26, "LAK": 1.19, "HSE06": 1.29}, "least": {"r²SCAN": 1.79, "LAK": 1.69, "HSE06": 1.85}, "most": {"r²SCAN": 5.6, "LAK": 5.3, "HSE06": 5.8}, "mean_by_the_atom's_neighbours,_or_for_a_hydroxyl's_H_by_its_O's": {"In2GaZn (3 values)": {"r²SCAN": 2.54, "LAK": 2.38, "HSE06": 2.66}, "In3 (5 values)": {"r²SCAN": 4.1, "LAK": 3.78, "HSE06": 4.33}, "InGaZn (3 values)": {"r²SCAN": 4.83, "LAK": 4.49, "HSE06": 5.0}}}, "the size of ⁶⁷Zn's C_Q at a metal with a share of the trapped electrons at charge −1 (with two electrons trapped on metals), in MHz": {"values": 5, "how_many_of_those_are_of_a_form_that": {"is of a sort that in HSE06 is almost never as stable as charge +1, except in Ga-rich films with no In": 5, "is shallow in r²SCAN, and may ionise in a larger cell": 4, "lies over another that a wider search found at its site": 4}, "mean": {"r²SCAN": 16.1, "LAK": 16.4}, "standard_deviation": {"r²SCAN": 6.0, "LAK": 5.9, "HSE06": 6.1}, "least": {"r²SCAN": 11.5, "LAK": 11.3, "HSE06": 12.1}, "most": {"r²SCAN": 26.4, "LAK": 26.5, "HSE06": 27.3}}, "the size of ⁶⁷Zn's C_Q at the nearest metal to an H on metal at charge +1, in MHz": {"values": 4, "how_many_of_those_are_of_a_form_that": {"leaves a lasting rearrangement of the film": 1}, "mean": {"r²SCAN": 21.3, "LAK": 21.6, "HSE06": 21.8}, "standard_deviation": {"r²SCAN": 4.9, "LAK": 5.0, "HSE06": 4.9}, "most": {"r²SCAN": 26.8, "LAK": 27.3, "HSE06": 27.3}}, "the size of ⁶⁷Zn's C_Q at the nearest metal to an H on metal at charge −1 (with two electrons trapped on metals), in MHz": {"values": 8, "how_many_of_those_are_of_a_form_that": {"is shallow in r²SCAN, and may ionise in a larger cell": 6, "lies over another that a wider search found at its site": 5, "is of a sort that in HSE06 is almost never as stable as charge +1, except in Ga-rich films with no In": 8}, "mean": {"r²SCAN": 21.5, "LAK": 21.8, "HSE06": 22.0}, "standard_deviation": {"r²SCAN": 6.1, "LAK": 6.2, "HSE06": 6.2}, "least": {"r²SCAN": 14.0, "LAK": 14.4, "HSE06": 14.7}, "most": {"r²SCAN": 31.9, "LAK": 32.4, "HSE06": 32.5}}, "the size of ⁷¹Ga's C_Q at a metal with a share of the trapped electrons at charge −1 (with two electrons trapped on metals), in MHz": {"values": 5, "how_many_of_those_are_of_a_form_that": {"is shallow in r²SCAN, and may ionise in a larger cell": 4, "leaves a lasting rearrangement of the film": 2, "lies over another that a wider search found at its site": 4, "is of a sort that in HSE06 is almost never as stable as charge +1, except in Ga-rich films with no In": 5}, "mean": {"r²SCAN": 22.5, "LAK": 23.7, "HSE06": 23.5}, "standard_deviation": {"r²SCAN": 7.8, "LAK": 7.5, "HSE06": 7.9}, "least": {"r²SCAN": 15.3, "LAK": 17.1, "HSE06": 16.4}, "most": {"r²SCAN": 33.1, "LAK": 33.9, "HSE06": 34.3}}, "the size of ⁷¹Ga's C_Q at the nearest metal to an H on metal at charge +1, in MHz": {"values": 7, "how_many_of_those_are_of_a_form_that": {"leaves a lasting rearrangement of the film": 1}, "mean": {"r²SCAN": 20.7, "LAK": 20.8, "HSE06": 21.5}, "standard_deviation": {"r²SCAN": 6.4, "LAK": 6.4, "HSE06": 6.4}, "least": {"r²SCAN": 11.3, "LAK": 11.3, "HSE06": 12.0}, "most": {"r²SCAN": 27.0, "LAK": 27.1, "HSE06": 28.0}}, "the size of ⁷¹Ga's C_Q at the nearest metal to an H on metal at charge −1 (with two electrons trapped on metals), in MHz": {"values": 8, "how_many_of_those_are_of_a_form_that": {"is of a sort that in HSE06 is almost never as stable as charge +1, except in Ga-rich films with no In": 8, "lies over another that a wider search found at its site": 5, "is shallow in r²SCAN, and may ionise in a larger cell": 4, "leaves a lasting rearrangement of the film": 1}, "mean": {"r²SCAN": 22.4, "LAK": 22.5, "HSE06": 23.0}, "standard_deviation": {"r²SCAN": 5.6, "LAK": 5.6, "HSE06": 5.7}, "least": {"r²SCAN": 15.3, "LAK": 15.4, "HSE06": 15.9}, "most": {"r²SCAN": 30.2, "LAK": 30.3, "HSE06": 31.1}}}